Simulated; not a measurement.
{"formula": "Ag2MnInSe4", "space_group": "I-4", "property": "relaxed structure and formation energy", "method": {"name": "r²SCAN+rVV10", "program": "dft"}, "notes": ["A learned potential took the relaxation's first steps, and DFT finished it. No distortion of lower symmetry was looked for, except any that an order of spins or orbitals brings, so the crystal may be unstable against one.", "The hull is built from a list of measured and predicted phases of these elements, in the same method. Most of those were relaxed by a learned potential and then loosely by DFT, which in a few left the potential's cell as it was.", "In our tests the cohesive energies of 22 transition metals missed by 0.4 eV per atom on average, and a compound carries its elements' errors in proportion.", "The states at the Fermi level are averaged over about 0.1 eV.", "A label such as Ag1 counts that element's sites, in the structure's order.", "Our list of phases has no other structure of this formula, so none was compared.", "Without a U, r²SCAN+rVV10 can turn an insulating sulfide or selenide with moments into a metal, as r²SCAN did GaV₄S₈ in our tests, though most such metals had no gap in HSE06 either.", "r²SCAN+rVV10 can give a metal moments that are too large, or that the real one lacks, and can choose the wrong order."], "caution": "Some of these results are doubtful; see the notes after them.", "structure": {"cell": {"a": 6.005, "c": 11.556}, "sites": [["Ag", "2a", 0, 0, 0], ["Ag", "2c", 0, 0.5, 0.25], ["Mn", "2b", 0, 0, 0.5], ["In", "2d", 0, 0.5, 0.75], ["Se", "8g", 0.2385, 0.2404, 0.6201]], "relaxed_in": "r²SCAN+rVV10", "before_relaxation": {"source": "a calculated one from the Alexandria database", "space_group": "I-4", "cell": {"a": 6.062, "c": 11.74}, "sites": [["Ag", "2a", 0, 0, 0], ["Ag", "2c", 0, 0.5, 0.25], ["Mn", "2b", 0, 0, 0.5], ["In", "2d", 0, 0.5, 0.75], ["Se", "8g", 0.2357, 0.2369, 0.6186]]}}, "values": {"formation_energy_eV_per_atom": -0.46, "energy_above_hull_meV_per_atom": 57, "cohesive_energy_eV_per_atom": 3.37, "band_gap_eV": 0.0, "states_at_fermi_level_per_eV_per_atom": 0.4, "unenhanced_sommerfeld_coefficient_mJ_per_K2_per_mol_of_atoms": 0.94, "density_g_per_cm3": 5.59, "volume_Å3_per_atom": 26.05, "magnetic_order": "ferromagnetic", "kind_of_order_is_decided_in_this_method": true, "net_moment_μB_per_formula_unit": 4.0, "dimensions_of_bonding": 3, "is_polar": false, "nearest_neighbours_Å": {"Mn–Se": 2.46, "In–Se": 2.59, "Ag–Se": 2.61}, "neighbours": {"Ag1": "4 Se at 2.61 Å [AgSe₄ tetrahedron, angles 106 to 116°]", "Ag2": "4 Se at 2.61 Å [AgSe₄ tetrahedron]", "Mn": "4 Se at 2.46 Å [MnSe₄ tetrahedron]", "In": "4 Se at 2.59 Å [InSe₄ tetrahedron]", "Se": "1 Mn at 2.46 Å, 1 In at 2.59 Å and 2 Ag at 2.61 Å"}, "lowest_mixture_of_other_formulas": [{"formula": "AgInSe2", "space_group": "I-42d", "share_of_atoms": 0.5, "formation_energy_eV_per_atom": -0.499, "structure_is_from": "the Materials Project"}, {"formula": "Ag2Se", "space_group": "P2_12_12_1", "share_of_atoms": 0.188, "formation_energy_eV_per_atom": -0.125, "structure_is_from": "the Materials Project"}, {"formula": "MnSe2", "space_group": "P-3m1", "share_of_atoms": 0.188, "formation_energy_eV_per_atom": -0.685, "structure_is_by_analogy": true}, {"formula": "MnSe", "space_group": "P6_3/mmc", "share_of_atoms": 0.125, "formation_energy_eV_per_atom": -0.93, "structure_is_from": "the Materials Project"}], "energy_above_that_mixture_meV_per_atom": 57}, "notes_on_the_results": {"notes": ["Through its 4 Se, each Ag shares corners with 4 Ag (Ag–Se–Ag 106°), 4 Mn and 4 In. Through its 4 Se, Mn shares corners with 8 Ag and 4 In. Through its 4 Se, In shares corners with 8 Ag and 4 Mn.", "The formation energy is relative to fcc Ag, antiferromagnetic δ-Mn (lower in r²SCAN+rVV10 than its usual form), fcc In and trigonal Se.", "The MnSe₂ in the mixture lies 50 meV per atom below a measured form, which is in space group Pa-3 (COD 1010097).", "The Mn ions lie on a symmetry axis and, by a rough count from the net moment, may have their d level partly filled. Uniform strains that split it led to no clearly lower state, but no run started from a Jahn–Teller distortion that alternates from ion to ion. So r²SCAN+rVV10 could have missed a gap that needs such a distortion, or an order of the orbitals or charges."], "on_the_method": {"known_error": "On compounds with a large volume per atom in our tests, it missed measured formation enthalpies by 0.06 eV per atom and volumes by 1.7% on average. Its competing phases and elements may have used any of our builds. Put on one zero, their energies agreed within 0.13 meV per atom in nine of ten, but about one magnetic run in fifty ended in another state."}}, "run_times": {"relaxation_and_ground_state": ["The learned potential PET-OMat, first guess at the structure, which DFT may not use (8 atoms): 10 s on 4 vCPUs (Intel Xeon).", "r²SCAN+rVV10 single point (8 atoms, 4×4×4 k-mesh, spin-polarised): 18 s on 4 vCPUs (AMD EPYC).", "r²SCAN+rVV10 single point, 7 runs (spin-polarised): from 11 s (8 atoms, 245 k-points, light settings) to 40 s (16 atoms, 128 k-points, light settings) on 16 vCPUs (AMD EPYC), summing to 2.2 min.", "r²SCAN+rVV10 relaxation (8 atoms, 200 k-points, spin-polarised, 5 steps): 23 s on 16 vCPUs (AMD EPYC).", "r²SCAN+rVV10 single point, 4 runs (spin-polarised): from 17 s (8 atoms, 8×8×8 k-mesh, light settings) to 3.3 min (32 atoms, 128 k-points, light settings) on 16 vCPUs (AMD EPYC), summing to 5.4 min.", "r²SCAN+rVV10 single point (8 atoms, 5×5×5 k-mesh, spin-polarised, light settings): 15 s on 4 vCPUs (AMD EPYC).", "r²SCAN+rVV10 relaxation (16 atoms, 108 k-points, spin-polarised, 5 steps): 76 s on 16 vCPUs (AMD EPYC).", "r²SCAN+rVV10 single point with band energies, 2 runs (8 atoms, 432 k-points, spin-polarised): 23 s (bands at 16 k-points) and 29 s (bands at 162 k-points) on 16 vCPUs (AMD EPYC).", "Together these used 2.8 vCPU-hours."]}}